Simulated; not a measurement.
{"formula": "CoRhAl2", "space_group": "P4/mmm", "property": "plasma frequency and Fermi velocity", "method": {"name": "r²SCAN", "program": "The DFT code and BoltzTraP2 26.3.1", "known_error": "In our tests on 28 metals, its plasma frequencies missed the measured ones by 13% in the median and were mostly too high, most of all in the magnets Fe and FeSn, at 1.7 and 2.6 times the measured."}, "notes": ["BoltzTraP2 interpolated the bands from 1224 irreducible k-points. The sums over the Fermi surface are at 300 K, without spin–orbit coupling. The plasma frequency is Drude's, unscreened. All electrons are taken to have one mean free path λ, which isn't calculated. Correlations that make electrons heavier are left out.", "These are the figures of the magnetic order that is given, and can change much with that order.", "The remaining notes are on the crystal's structure and ground state.", "r²SCAN puts the magnetic metals Cr, Fe and Co too low in energy beside many of their compounds, so one that has been made can seem unstable, most of all where that element is among its competing phases.", "r²SCAN can give a metal moments that are too large, or that the real one lacks, and can choose the wrong order."], "caution": "The crystal's structure or ground state is in some doubt; see the notes after the results.", "values": {"plasma_frequency_eV": 3.95, "rms_fermi_velocity_1e5_m_per_s": 5.67, "resistivity_times_mean_free_path_1e-16_ohm_m2": 19.9, "lowest_plasma_frequency_eV": 3.38, "highest_plasma_frequency_eV": 4.21, "resistivity_times_mean_free_path_along_best_axis_1e-16_ohm_m2": 17.1, "resistivity_times_mean_free_path_along_worst_axis_1e-16_ohm_m2": 29.3}, "structure": {"cell": {"a": 2.922, "c": 5.771}, "sites": [["Co", "1a", 0, 0, 0], ["Rh", "1b", 0, 0, 0.5], ["Al", "2h", 0.5, 0.5, 0.2359]], "relaxed_in": "r²SCAN", "starting_structure": "a calculated one from the Alexandria database"}, "ground_state": {"method": "r²SCAN", "program": "dft", "energy_above_hull_meV_per_atom": 8, "magnetic_order": "antiferromagnetic", "kind_of_order_is_decided_in_this_method": false}, "notes_on_the_results": {"notes": ["The plasma frequency is 4.21 eV in the ab plane and 3.38 along c, with a root mean square of 3.95. On their own k-mesh, these sums have 0.23 states per eV and atom at the Fermi level.", "The resistivity times λ is 17.1 × 10⁻¹⁶ Ω m² in the ab plane and 29.3 along c, with a harmonic mean of 19.9.", "The remaining notes are on the crystal's structure and ground state.", "Learned potentials relaxed some other structures of this formula and put them higher, and DFT didn't calculate them, so one may still be lower.", "The magnetic order is undecided, since the lowest states are too close to rank with confidence."]}, "run_times": {"this_property": ["r²SCAN single point with band energies, 8 runs (8 atoms, 2,048 k-points, spin-polarised): from 14 s (bands at 84 k-points) to 21 s (bands at 507 k-points) on 16 vCPUs (AMD EPYC), summing to 2.3 min.", "BoltzTraP2, band interpolation and Boltzmann transport, 4 runs (8 atoms, 16 bands): from 14 s (198 irreducible k-points) to 28 s (1,224 irreducible k-points) on 4 vCPUs (AMD EPYC), summing to 75 s.", "Together these used 42 vCPU-minutes."]}}